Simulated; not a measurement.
{"formula": "Sr3Al2N4", "space_group": "C2/c", "property": "electric field gradients and quadrupole couplings", "method": {"name": "r²SCAN", "program": "dft", "known_error": "In our tests on 74 crystals, 83 quadrupole couplings of various elements lay typically 10% from the measured ones, and within 25% four times in five, though small ones can be far off."}, "notes": ["The gradients are for atoms at rest. Vzz is the tensor's principal value of largest size. A coupling is the size of eQVzz/h, for the isotope's tabulated quadrupole moment Q (Stone, IAEA, INDC(NDS)-0833, 2021). A site's number counts its element's sites in the structure's order.", "The remaining notes are on the crystal's structure and ground state.", "The gap in r²SCAN is typically 20 to 30% too narrow, by our tests."], "caution": "Some of these results are doubtful; see the notes after them.", "structure": {"cell": {"a": 11.154, "b": 8.613, "c": 5.718, "beta": 93.56}, "sites": [["Sr", "4e", 0, 0.1022, 0.25], ["Sr", "8f", 0.1207, 0.3614, 0.5597], ["Al", "8f", 0.2082, 0.1183, 0.9239], ["N", "8f", 0.1281, 0.3102, 0.0178], ["N", "8f", 0.1726, 0.0631, 0.6033]], "relaxed_in": "r²SCAN", "starting_structure": "a calculated one from the Alexandria database"}, "values": {"sites": {"Sr1": {"Vzz_1e21_V_per_m2": -12.6, "asymmetry": 0.12, "isotope": "87Sr", "quadrupole_coupling_size_MHz": 92.9, "highest_NQR_line_MHz": 15.5}, "Sr2": {"Vzz_1e21_V_per_m2": -7.07, "asymmetry": 0.88, "isotope": "87Sr", "quadrupole_coupling_size_MHz": 52.1, "highest_NQR_line_MHz": 8.12}, "Al": {"Vzz_1e21_V_per_m2": 1.2, "asymmetry": 0.65, "Vzz_axis": "at 88° to its shortest bond (to N)", "isotope": "27Al", "quadrupole_coupling_size_MHz": 4.27, "highest_NQR_line_MHz": 1.2}, "N1": {"Vzz_1e21_V_per_m2": 1.15, "asymmetry": 0.66, "isotope": "14N", "quadrupole_coupling_size_MHz": 0.571, "highest_NQR_line_MHz": 0.522}, "N2": {"Vzz_1e21_V_per_m2": -1.72, "asymmetry": 0.6, "isotope": "14N", "quadrupole_coupling_size_MHz": 0.848, "highest_NQR_line_MHz": 0.764}}}, "ground_state": {"method": "r²SCAN", "program": "dft", "energy_above_hull_meV_per_atom": 49, "magnetic_order": "none"}, "notes_on_the_results": {"notes": ["By Löwdin's projections, Al's p orbital along the axis of Vzz holds 0.50 electrons, and the two across it 0.50 each on average. These counts move charge from anions to cations, so they compare only between sites with like neighbours, and to about 0.03 electron. In our tests an imbalance of under 0.2 electron followed the gradient poorly.", "Where the asymmetry is near 1, Vzz's sign and axis say little.", "The remaining notes are on the crystal's structure and ground state.", "The crystal lies 49 meV per atom above another structure of this formula, one from the Materials Project in space group Pnna."]}, "run_times": {"this_property": ["r²SCAN single point with electric field gradients (18 atoms, 147 k-points): 7 s on 16 vCPUs (AMD EPYC).", "r²SCAN single point (18 atoms, 147 k-points): 10 s on 16 vCPUs (AMD EPYC).", "Together these used 4.5 vCPU-minutes."]}}